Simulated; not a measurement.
{"formula": "Mg2TeSe", "space_group": "I-42d", "property": "piezoelectric response", "method": {"name": "r²SCAN+rVV10, from the Berry phases and stresses of strained cells, the Born charges and the vibrations at Γ, at 0 K, with the response to a field in r²SCAN", "program": "dft", "known_error": "In our tests of r²SCAN on three crystals like wurtzite, d₃₃ was 2 to 20% from the measured one, and a soft crystal's coefficients, or those whose electrons' and atoms' parts largely cancel, can be much further off."}, "notes": ["The coefficients are the independent ones of one domain, in Voigt's notation, with x along a and y in the plane of a and b. e is for a held strain, and d for a free crystal.", "The values leave out spin–orbit coupling.", "The remaining notes are on the crystal's structure and ground state.", "The gap in r²SCAN+rVV10 is typically 20 to 30% too narrow, by our tests.", "With spin–orbit coupling a gap in r²SCAN+rVV10 is usually too narrow, so it needn't be nearer the real one than the gap without."], "values": {"largest_longitudinal_e_C_per_m2": 0.22, "largest_longitudinal_d_pC_per_N": 5.1, "largest_shear_d_pC_per_N": 8.9, "size_of_hydrostatic_d_pC_per_N": 0.0, "largest_longitudinal_g_mV_m_per_N": 79.6, "largest_thickness_coupling_k2_percent": 1.1, "largest_shear_thickness_coupling_k2_percent": 2.8, "largest_clamped_film_e31f_C_per_m2": 0.21, "largest_harvesting_figure_GPa": 0.7, "e_C_per_m2": {"e14": -0.2, "e36": -0.19}, "d_pC_per_N": {"d14": -8.9, "d36": -8.6}, "elastic_constants_GPa": {"C11": 55.9, "C12": 38.7, "C13": 38.8, "C33": 55.6, "C44": 22.2, "C66": 21.7}}, "structure": {"cell": {"a": 6.189, "c": 12.314}, "sites": [["Mg", "8d", 0.2773, 0.25, 0.125], ["Te", "4a", 0, 0, 0], ["Se", "4b", 0, 0, 0.5]], "relaxed_in": "r²SCAN+rVV10", "starting_structure": "a calculated one from the Alexandria database"}, "ground_state": {"method": "r²SCAN+rVV10", "program": "dft", "energy_above_hull_meV_per_atom": 22, "magnetic_order": "none"}, "notes_on_the_results": {"notes": ["The longitudinal e is largest in size along (x, y, z) = (0.58, 0.58, 0.58), at −0.22 C/m². Of that, +0.49 comes from the electrons with the atoms held, and −0.71 from the atoms' shifts.", "A plate's most nearly longitudinal thickness vibration has a coupling k² of up to 1.1%, with the plate's normal along (x, y, z) = (0.58, 0.58, 0.58). Along it, the static permittivity with the cell held is 7.0, and the stiffness against stretching is 74 GPa. A shear thickness vibration's k² is up to 2.8%, with the normal along the lattice's [110]. Its motion is along (x, y, z) = (0.00, 0.00, 1.00), with an e of 0.20 C/m² in size and a stiffness at zero field of 22.2 GPa. The static permittivity along that normal is 7.1.", "In a film that its substrate holds in the plane, the transverse coefficient e₃₁,f, which is the charge on its faces for a stretch in the plane, is up to 0.21 C/m² in size, with the film's normal along (x, y, z) = (0.58, 0.58, 0.58). With that normal, e₃₁,f is +0.21 C/m² for a stretch along (x, y, z) = (−0.41, −0.41, 0.81), against +0.20 for one across that. Of the +0.21, −0.44 comes from the electrons with the atoms held, and +0.65 from the atoms' shifts. The harvesting figure e₃₁,f²/ε is up to 0.7 GPa, with the normal along (x, y, z) = (0.58, 0.58, 0.58), where the film's relative permittivity is 7.1.", "In size, the largest longitudinal d is 5.1 pC/N, along (x, y, z) = (0.58, 0.58, 0.58). The largest voltage coefficient g of a plate with electrodes on its faces, which is d over the free crystal's permittivity, both along its normal, is 79.6 mV m/N, along (x, y, z) = (0.58, 0.58, 0.58). The largest shear coefficient of any cut is 8.9 pC/N in size, with the field along a, and the shear in the plane normal to the field. The crystal isn't polar, so an equal pressure on all sides gives no polarisation.", "The remaining notes are on the crystal's structure and ground state.", "An estimate puts this formula's other structure higher. It rests on a stored DFT result in the DFT code's r²SCAN, shifted by a fit to the scale of the DFT code's r²SCAN+rVV10. Only the shift depends on a structure that a learned potential relaxed."]}, "run_times": {"this_property": ["r²SCAN+rVV10 finite-difference Γ-point phonons with their ground state (8 atoms, 75 k-points): 41 s on 16 vCPUs (Intel Xeon).", "r²SCAN DFPT permittivity and Born charges with their ground state (8 atoms, 75 k-points, 75-point k-mesh for the density and further k-points of its own for the field's response): 12 s on 16 vCPUs (AMD EPYC).", "r²SCAN+rVV10 single point with Berry-phase polarisation, 5 runs (8 atoms, 4×4×4 k-mesh): 42 to 59 s each on 4 vCPUs (AMD EPYC), summing to 4.0 min.", "Together these used 30 vCPU-minutes."]}}